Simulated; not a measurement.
{"formula": "CaNi2(PO4)2", "space_group": "R-3", "property": "band gap and magnetic moments under pressure", "method": {"name": "r²SCAN+U (U = 2.4 eV on Ni), from cells of slightly less and more volume with the shape and atoms relaxed, at 0 K", "program": "dft", "known_error": "In our tests of r²SCAN on nine mostly stiff crystals without moments, the gap's dE/d ln V was on average 1.0 eV from the measured one and its dE/dP 7 meV per GPa, though a soft crystal's error per GPa can be many times that, and those tests say nothing of a magnet's slopes."}, "notes": ["The remaining notes are on the crystal's structure and ground state.", "In our tests on oxides of divalent Mn or Ni, the gap in r²SCAN with a U was mostly too narrow, by up to 1.8 eV.", "r²SCAN+U can choose the wrong magnetic order, or give one to a crystal that really has none."], "caution": "Some of these results are doubtful; see the notes after them.", "values": {"gap_slope_with_pressure_meV_per_GPa": 8.5, "gap_slope_with_log_volume_eV": -0.68, "least_direct_gap_slope_with_log_volume_eV": -0.68, "log_moment_slope_with_log_volume": 0.02, "hydrostatic_bulk_modulus_GPa": 80.6}, "structure": {"cell": {"a": 4.758, "c": 21.163}, "sites": [["Ca", "3a", 0, 0, 0], ["Ni", "6c", 0, 0, 0.1711], ["P", "6c", 0, 0, 0.4179], ["O", "6c", 0, 0, 0.3469], ["O", "18f", 0.0155, 0.3664, 0.2245]], "relaxed_in": "r²SCAN+U (U = 2.4 eV on Ni)", "starting_structure": "a calculated one from the Open Quantum Materials Database"}, "ground_state": {"method": "r²SCAN+U", "program": "dft", "energy_above_hull_meV_per_atom": 42, "band_gap_eV": 4.33, "magnetic_order": "antiferromagnetic"}, "notes_on_the_results": {"notes": ["With 2% less and more volume (steps of 0.02 in ln V), and the shape and atoms relaxed, in the same magnetic order, the pressure changes by +1.75 and −1.48 GPa, which is a bulk modulus of 80.6 GPa. Each 1% of volume changes a by 0.13% and c by 0.75%.", "The r²SCAN+U gap changes by +14 meV when squeezed and by −13 meV when stretched, so dE/d ln V is −0.68 eV and dE/dP is 8.5 meV per GPa.", "The gap stays direct, so the least direct gap has nearly the same slope.", "The integral of the spin density's size, which is 0.30 μB per atom, changes by −0.03% when squeezed and by +0.03% when stretched, so d ln m/d ln V is 0.02.", "A slope of under 1 eV in the volume is within the method's error, so even its sign is unsure.", "The remaining notes are on the crystal's structure and ground state.", "Another structure of this formula, one from the Materials Project in space group C2/c, lies 29 meV per atom below the crystal.", "In rougher runs, whose k-points may differ, another magnetic order lies only 0.4 meV per Ni above the one that is given, and has a gap in r²SCAN+U that is about 0.3 eV narrower."]}, "run_times": {"this_property": ["r²SCAN+U relaxation in a fixed cell, 5 runs (13 atoms, 320 k-points, spin-polarised): from 13 s (2 steps) to 72 s (5 steps) on 16 vCPUs, summing to 3.4 min.", "r²SCAN+U single point with band energies, 3 runs (13 atoms, 320 k-points, bands at 53 k-points, spin-polarised): 20 to 23 s each on 16 vCPUs (Intel Xeon), summing to 63 s.", "Together these used 72 vCPU-minutes."]}}